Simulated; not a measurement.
{"series": "About 7.5 foreign atoms per nm² between Ru(0001) and NiAl(110)", "what_changes": "their element", "about": "These values are gathered from the members' own records, and the series may have further members that aren't given here. A pair of members is compared in the methods that have both. The methods disagree on it if two put it in opposite orders, each by more than any stated margin, and it's otherwise too close to tell if one is within that margin. Signs are counted likewise. A percentage is null where the mean size is within the margin. Agreement between methods doesn't show that they're right.", "quantities": [{"quantity": "the specific resistance at 300 K, in fΩ m²", "methods_and_checks": ["Landauer transmission at zero bias between perfect leads, by plane-wave DFT, with every method on one structure. The value is 1/G − (1/G₁ + 1/G₂)/2, where G₁ and G₂ are the ballistic conductances of the two leads alone. A join with foreign atoms is in the lowest form that was found with the conductors' faces free to rearrange, and not as a process would leave it. Leads of one conductor are aligned or twinned, so their clean join has no ordinary grain boundary and little or no resistance, whereas two conductors' has its own. Its values can differ twofold between nearly tied forms, or between repeats. This method missed its lab check. On sharp joins of 27 pairs of elemental metals, the main method differed from the resistances measured in cold, mostly sputtered multilayers by a factor of 1.8 on average, with 16 too high, and several off by over threefold. A magnet counted by a quarter of the sum of its two spins' resistances. Without the 4 pairs that mix most in those samples the mean factor was 1.6. Where two pairs' measurements differ by over 75%, it ordered them rightly 83% of the time. Through a layer of h-BN it was many orders of magnitude under the one measurement, whose transferred sheet may not have been in clean contact. We found no usable measurement for a conducting liner, a residue or a compound's join."], "members": [{"member": "C", "note": "It has 7.3 per nm². 13:7 cells of Ru:NiAl, with their closest rows 0° apart and strains of up to 1.1%. From the bottom up, the repeat's layers of atoms around the C are 13 Ru / 13 Ru / 5 C / 13 Ru / 1 C / 7 Al + 7 Ni / 7 Al + 7 Ni, with 2.2, 1.3, 1.2, 1.3, 0.9 and 2.0 Å between their mean heights. The plane there that the fewest bonds between the leads' atoms cross has 49% as many as in the lower crystal, counting a bond as fading from 2.72 to 3.03 Å. Other forms, in r²SCAN: 0.941 (0.00 J/m² higher) and 0.894 (0.00 J/m² higher).", "r²SCAN": 0.947, "PBEsol": 0.938, "LAK": 0.961}, {"member": "Cl", "note": "It has 7.3 per nm². 13:7 cells of Ru:NiAl, with their closest rows 0° apart and strains of up to 1.1%. From the bottom up, the repeat's layers of atoms around the Cl are 13 Ru / 13 Ru / 4 Cl + 4 Ni + 3 Al (over 0.8 Å) / 4 Al + 3 Ni + 2 Cl / 7 Al + 7 Ni / 7 Al + 7 Ni, with 2.1, 2.3, 2.0, 2.0 and 2.0 Å between their mean heights. The plane there that the fewest bonds between the leads' atoms cross has 42% as many as in the lower crystal, counting a bond as fading from 2.72 to 3.03 Å. Other forms, in r²SCAN: 2.38 (0.04 J/m² higher) and 2.36 (0.05 J/m² higher, and with moments of up to 0.5 μB).", "r²SCAN": 2.47, "PBEsol": 2.37, "LAK": 2.55}, {"member": "F", "note": "It has 7.3 per nm². 13:7 cells of Ru:NiAl, with their closest rows 0° apart and strains of up to 1.1%. From the bottom up, the repeat's layers of atoms around the F are 13 Ru / 6 Ni + 5 Al / 5 F (over 0.6 Å) / 5 Al + 4 Ni + 1 F / 7 Al + 7 Ni / 7 Al + 7 Ni, with 2.1, 1.2, 0.9, 2.1 and 2.0 Å between their mean heights. The plane there that the fewest bonds between the leads' atoms cross has 54% as many as in the lower crystal, counting a bond as fading from 2.72 to 3.03 Å. Other forms, in r²SCAN: 2.04 (0.06 J/m² higher) and 1.93 (0.13 J/m² higher).", "r²SCAN": 2.01, "PBEsol": 1.99, "LAK": 2.04}, {"member": "N", "note": "It has 7.3 per nm². 13:7 cells of Ru:NiAl, with their closest rows 0° apart and strains of up to 1.1%. From the bottom up, the repeat's layers of atoms around the N are 13 Ru / 13 Ru / 6 Al + 6 Ni + 3 N (over 1.1 Å) / 3 N / 7 Al + 7 Ni / 7 Al + 7 Ni, with 2.1, 2.0, 1.2, 1.1 and 2.0 Å between their mean heights. The plane there that the fewest bonds between the leads' atoms cross has 74% as many as in the lower crystal, counting a bond as fading from 2.72 to 3.03 Å. Other forms, in r²SCAN: 1.49 (0.01 J/m² higher) and 1.56 (0.02 J/m² higher).", "r²SCAN": 1.54, "PBEsol": 1.51, "LAK": 1.57}, {"member": "O", "note": "It has 7.3 per nm². 13:7 cells of Ru:NiAl, with their closest rows 0° apart and strains of up to 1.1%. From the bottom up, the repeat's layers of atoms around the O are 13 Ru / 7 Al + 4 Ni + 3 O + 1 Ru / 7 Ni + 4 Al + 2 O (over 0.9 Å) / 1 O / 7 Al + 7 Ni / 7 Al + 7 Ni, with 2.2, 1.9, 1.0, 1.1 and 2.0 Å between their mean heights. The plane there that the fewest bonds between the leads' atoms cross has 72% as many as in the lower crystal, counting a bond as fading from 2.72 to 3.03 Å. Other forms, in r²SCAN: 1.95 (0.01 J/m² higher, and with moments of up to 0.5 μB) and 2.04 (0.05 J/m² higher).", "r²SCAN": 1.86, "PBEsol": 1.83, "LAK": 1.89}], "agreement": {"margin": 0.02, "all methods": {"on_each_member's_sign": {"agree": 5, "disagree": 0}, "on_each_pair's_order": {"agree": 10, "disagree": 0}}, "PBEsol against r²SCAN": {"on_each_member's_sign": {"agree": 5, "disagree": 0}, "on_each_pair's_order": {"agree": 10, "disagree": 0}, "mean_difference": -0.0378, "mean_absolute_difference_as_percent_of_the_mean_size": 2.1, "mean_absolute_difference_in_changes_between_members_as_percent_of_their_mean_size": 5.5}, "LAK against r²SCAN": {"on_each_member's_sign": {"agree": 5, "disagree": 0}, "on_each_pair's_order": {"agree": 10, "disagree": 0}, "mean_difference": 0.0368, "mean_absolute_difference_as_percent_of_the_mean_size": 2.1, "mean_absolute_difference_in_changes_between_members_as_percent_of_their_mean_size": 3.8}}}, {"quantity": "the least work of separation that was found, with the foreign atoms free to take either face, in J/m²", "methods_and_checks": ["Plane-wave DFT, at 0 K, with the other methods as single points. A join with foreign atoms is in the lowest form that was found with the conductors' faces free to rearrange, and not as a process would leave it. Leads of one conductor are aligned or twinned, so their clean join has no ordinary grain boundary and little or no resistance, whereas two conductors' has its own. Its values can differ twofold between nearly tied forms, or between repeats. The work of separation is the least that was found for a cut at the join, with the foreign atoms free to take any place on either face, so a fast crack may need more. The leads' atoms only relax after each such move, though that can rebuild a face. None comes from or goes to the bulk on parting, so the faces keep any vacancies of the join. Works of adhesion missed our lab check, on 12 similar pairs, nearly all with Cu. Clean cells at 0 K differed from the measurements, most of which were made hot, by 99% of their size on average (10 too high)."], "members": [{"member": "C", "note": "It has 7.3 per nm². 13:7 cells of Ru:NiAl, with their closest rows 0° apart and strains of up to 1.1%. From the bottom up, the repeat's layers of atoms around the C are 13 Ru / 13 Ru / 5 C / 13 Ru / 1 C / 7 Al + 7 Ni / 7 Al + 7 Ni, with 2.2, 1.3, 1.2, 1.3, 0.9 and 2.0 Å between their mean heights. The plane there that the fewest bonds between the leads' atoms cross has 49% as many as in the lower crystal, counting a bond as fading from 2.72 to 3.03 Å. On parting, 13 Ru of the leads moved by over 1 Å (up to 1.7), and the work includes whatever that rebuilding gains.", "r²SCAN": 3.49, "PBEsol": 3.83, "RPBE": 2.86}, {"member": "Cl", "note": "It has 7.3 per nm². 13:7 cells of Ru:NiAl, with their closest rows 0° apart and strains of up to 1.1%. From the bottom up, the repeat's layers of atoms around the Cl are 13 Ru / 13 Ru / 4 Cl + 4 Ni + 3 Al (over 0.8 Å) / 4 Al + 3 Ni + 2 Cl / 7 Al + 7 Ni / 7 Al + 7 Ni, with 2.1, 2.3, 2.0, 2.0 and 2.0 Å between their mean heights. The plane there that the fewest bonds between the leads' atoms cross has 42% as many as in the lower crystal, counting a bond as fading from 2.72 to 3.03 Å. On parting, 3 Al + 2 Ni of the leads moved by over 1 Å (up to 2.5), and the work includes whatever that rebuilding gains.", "r²SCAN": 1.04, "PBEsol": 1.2, "RPBE": 0.51}, {"member": "F", "note": "It has 7.3 per nm². 13:7 cells of Ru:NiAl, with their closest rows 0° apart and strains of up to 1.1%. From the bottom up, the repeat's layers of atoms around the F are 13 Ru / 6 Ni + 5 Al / 5 F (over 0.6 Å) / 5 Al + 4 Ni + 1 F / 7 Al + 7 Ni / 7 Al + 7 Ni, with 2.1, 1.2, 0.9, 2.1 and 2.0 Å between their mean heights. The plane there that the fewest bonds between the leads' atoms cross has 54% as many as in the lower crystal, counting a bond as fading from 2.72 to 3.03 Å. On parting, 2 Al of the leads moved by over 1 Å (up to 2.3), and the work includes whatever that rebuilding gains.", "r²SCAN": 2.21, "PBEsol": 2.21, "RPBE": 1.56}, {"member": "N", "note": "It has 7.3 per nm². 13:7 cells of Ru:NiAl, with their closest rows 0° apart and strains of up to 1.1%. From the bottom up, the repeat's layers of atoms around the N are 13 Ru / 13 Ru / 6 Al + 6 Ni + 3 N (over 1.1 Å) / 3 N / 7 Al + 7 Ni / 7 Al + 7 Ni, with 2.1, 2.0, 1.2, 1.1 and 2.0 Å between their mean heights. The plane there that the fewest bonds between the leads' atoms cross has 74% as many as in the lower crystal, counting a bond as fading from 2.72 to 3.03 Å. On parting, 3 Al + 2 Ni of the leads moved by over 1 Å (up to 1.3), and the work includes whatever that rebuilding gains.", "r²SCAN": 2.58, "PBEsol": 2.82, "RPBE": 2.0}, {"member": "O", "note": "It has 7.3 per nm². 13:7 cells of Ru:NiAl, with their closest rows 0° apart and strains of up to 1.1%. From the bottom up, the repeat's layers of atoms around the O are 13 Ru / 7 Al + 4 Ni + 3 O + 1 Ru / 7 Ni + 4 Al + 2 O (over 0.9 Å) / 1 O / 7 Al + 7 Ni / 7 Al + 7 Ni, with 2.2, 1.9, 1.0, 1.1 and 2.0 Å between their mean heights. The plane there that the fewest bonds between the leads' atoms cross has 72% as many as in the lower crystal, counting a bond as fading from 2.72 to 3.03 Å. On parting, 3 Al of the leads moved by over 1 Å (up to 3.3), and the work includes whatever that rebuilding gains.", "r²SCAN": 2.75, "PBEsol": 2.89, "RPBE": 2.08}], "agreement": {"margin": 0.05, "all methods": {"on_each_member's_sign": {"agree": 5, "disagree": 0}, "on_each_pair's_order": {"agree": 10, "disagree": 0}}, "PBEsol against r²SCAN": {"on_each_member's_sign": {"agree": 5, "disagree": 0}, "on_each_pair's_order": {"agree": 10, "disagree": 0}, "mean_difference": 0.176, "mean_absolute_difference_as_percent_of_the_mean_size": 7.3, "mean_absolute_difference_in_changes_between_members_as_percent_of_their_mean_size": 14.3}, "RPBE against r²SCAN": {"on_each_member's_sign": {"agree": 5, "disagree": 0}, "on_each_pair's_order": {"agree": 10, "disagree": 0}, "mean_difference": -0.612, "mean_absolute_difference_as_percent_of_the_mean_size": 25.4, "mean_absolute_difference_in_changes_between_members_as_percent_of_their_mean_size": 6.4}}}]}